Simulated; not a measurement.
{"step": "RuH(PF3)2* → Ru(PF3)2* + H*", "face": "RuAl(110)", "about": "Part of a network of reactions for the thermal atomic layer deposition of RuAl on itself. The slab was cut from the crystal at rev-vdW-DF2's lattice (a = 2.993 Å), and is 6.3 Å thick, with its lowest 50% of atoms held and Al and Ru outermost. In rev-vdW-DF2 its surface energy is 42% above that of the lowest face that was tried, (100), at chemical potentials midway between those of the film's equilibria with its two neighbouring solids. In rev-vdW-DF2's tests of this slab with Cl, CO and an adatom, a finer k-mesh than the energies' moved an energy of adsorption by up to 0.007 eV (0.4%), a wider cell (where the site was the same) by 0.01 eV (0.6%), and more held layers by 0.05 eV (2.7%), where the percentages are of those energies' mean size. The clean slab has no moment in rev-vdW-DF2, but r²SCAN+rVV10 has a magnetic state that is 1 meV an atom lower, which isn't used.", "method": "Plane-wave PAW DFT in our DFT code. rev-vdW-DF2 made the structures and vibrations, from starts that learned potentials proposed, and r²SCAN+rVV10, optB88-vdW and RPBE are single points on those structures. optB88-vdW is close kin to rev-vdW-DF2, so their agreement shows little, and RPBE has no dispersion, so it binds large fragments too weakly. A star marks what is adsorbed. Each fragment is alone in its cell on a clean face, where a film that grows is crowded and rough. Energies are electronic, with no zero-point energy unless they say so. The slab is Al32Ru32, with its lowest 32 atoms held, in a cell of 1.01 nm² by 25 Å, with a dipole correction. Its k-mesh is 2×2 shifted for structures and 3×3 for energies, which are extrapolated from a Gaussian smearing of 0.2 eV. Each energy had a search for lower electronic states. rev-vdW-DF2's also tested for a magnet, and the other methods have spin only where it found one. Wavenumbers are with the slab held still, so by the reduced mass the stretch of a bond to one of its atoms is too low, by up to about half where that atom is much the lighter. Reactants and products are each at their lowest found, and apart, from runs that aren't among those timed here. Atoms count as bonded within 1.22 times the sum of their covalent radii plus 0.1 Å, and hollows of different stacking aren't told apart.", "search": "The learned potential PET-MAD began 18 scans and 40 guesses with the bonds half made, and refined the lowest, which it also tried at 24 other places. Another learned potential climbed from 32 copies of the lowest tops. DFT tried 5 of the lowest paths, and a lower one may exist. Moves between sites and conformers are taken to be faster than the step. One calculator jumped between all these structures, which is the likely cause of any warning on its trajectory's energy.", "known_errors": ["Against 15 barriers of small molecules on Ru, Rh, Ir and NiAl, derived from measurements (three are those of functionals that match molecular beams, one of them RPBE), the mean absolute error was 0.41 eV (46% of the mean size) in rev-vdW-DF2, 0.50 (55%) in r²SCAN+rVV10, 0.35 (39%) in optB88-vdW and 0.16 (18%) in RPBE. On average rev-vdW-DF2 put the 7 from the gas 0.56 eV (77%) too low, the 5 splittings on the surface 0.29 eV (31%) too low and the 3 recombinations 0.28 eV (22%) too high. In rev-vdW-DF2, 29 differences between them of over 0.2 eV (0.87 on average) were 58% off, and 86% had the right sign. So rev-vdW-DF2 missed our pass mark (0.2 eV and 25%, with differences under 50% off and 85% right in sign). RPBE met it. Trends between faces are barely tested. No measured case had a halogen, a precursor or a large ligand, or was on Mo or a silicide.", "In all 26 whole reactions that were checked against tabulated enthalpies (of metal halides, carbonyls and RuO₄), all four methods put the way from the gaseous precursor to the film too far uphill, by a mean 1.6 to 1.9 eV a molecule (47% to 57% of the mean size). Their spread doesn't show this error, and how it's shared among the steps is unknown.", "A random 162 steps were searched again on PET-MAD alone, about three times as hard and from another seed. In rev-vdW-DF2 its top was over 0.1 eV lower (about 14% of a typical barrier) in 24, and that much higher in 11. Only 10 of the lower ones were converged saddles that lead to the products, and those were at most 0.5 eV lower.", "As a test of the program alone, VASP made r²SCAN+rVV10 single points on the same structures for 1099 steps of smaller fragments without spin. Its barriers differed from our DFT code's by a mean 0.004 eV (0.6% of their mean size), and by at most 0.03."], "outcome": "The top is a saddle that was converged on DFT's forces, with a negative curvature along its mode. DFT relaxations from its two sides gave the structures before and after it. Those could stop at 0.05 eV/Å, so either may be a shelf and no true minimum.", "top_above_the_reactants_eV": {"rev-vdW-DF2": 0.04, "r²SCAN+rVV10": 0.04, "optB88-vdW": 0.05, "RPBE": 0.0, "range": "0.05 eV, of values near zero (0.01 eV without RPBE)"}, "reaction_energy_eV": {"rev-vdW-DF2": -0.31, "r²SCAN+rVV10": -0.34, "optB88-vdW": -0.3, "RPBE": -0.36, "range": "0.06 eV, 18% of their mean size (0.04 eV without RPBE)", "signs": "agree"}, "rates": {"about": "By transition-state theory, at kT/h over the highest in free energy of the top and the two sides, with no tunnelling, diffusion or count of equivalent paths. Where two fragments meet, a constant is per site, and is to be multiplied by both coverages. The adsorbate's atoms vibrate harmonically on a rigid slab, with imaginary modes and those under 50 cm⁻¹ raised to that, which understates the entropy of what is loosely bound.", "°C": [200, 300, 400], "forward": {"rev-vdW-DF2_zero_point_change_to_the_top_eV": -0.05, "rev-vdW-DF2_prefactor_over_the_top_at_300_°C_per_s": "3.1e+12", "log10_rate_constant_per_s": {"rev-vdW-DF2": [12.6, 12.6, 12.6], "r²SCAN+rVV10": [12.6, 12.6, 12.6], "optB88-vdW": [12.4, 12.5, 12.5], "RPBE": [13.0, 12.9, 12.9], "range": [0.6, 0.4, 0.4], "range_without_RPBE": [0.2, 0.1, 0.1]}}, "backward": {"rev-vdW-DF2_zero_point_change_to_the_top_eV": -0.05, "rev-vdW-DF2_prefactor_over_the_top_at_300_°C_per_s": "3.4e+12", "log10_rate_constant_per_s": {"rev-vdW-DF2": [9.3, 9.9, 10.3], "r²SCAN+rVV10": [8.9, 9.6, 10.0], "optB88-vdW": [9.2, 9.8, 10.3], "RPBE": [9.2, 9.8, 10.2], "range": [0.4, 0.3, 0.3], "range_without_RPBE": [0.4, 0.3, 0.3]}}}, "in_rev-vdW-DF2": {"apart": {"RuH(PF3)2*": "Ru to 2 Al and 2 Ru; P to 1 Ru; H to 1 Ru", "Ru(PF3)2*": "Ru to 2 Al and 2 Ru; P to 1 Ru", "H*": "H to 2 Ru"}, "along_the_path": {"before": {"eV_against_the_top_on_the_structures_mesh": -0.02, "parting_Ru1–H10_Å": 1.68, "bonded": "Ru to 2 Al and 2 Ru; P to 1 Ru; H to 1 Ru"}, "top": {"eV_against_the_top_on_the_structures_mesh": 0.0, "parting_Ru1–H10_Å": 1.84, "bonded": "Ru to 2 Al and 2 Ru; P to 1 Ru; H to 1 Al and 1 Ru"}, "after": {"eV_against_the_top_on_the_structures_mesh": -0.03, "parting_Ru1–H10_Å": 2.41, "bonded": "Ru to 2 Al and 2 Ru; P to 1 Ru; H to 2 Ru"}}, "at_the_top": {"bonds_to_the_slab_Å": {"Ru1–Ru(s)": [2.49, 2.95], "Ru1–Al(s)": [2.5, 2.54], "P7–Ru(s)": [2.16], "H10–Ru(s)": [1.98], "H10–Al(s)": [2.0]}, "own_bonds_Å": {"Ru1–P3": 2.2, "F2–P3": 1.58, "P3–F4": 1.59, "P3–F5": 1.58, "Ru1–P7": 2.9, "F6–P7": 1.64, "P7–F8": 1.59, "P7–F9": 1.59, "Ru1–H10": 1.84}, "bader_charge_e": -1.01, "bader_charges_e": {"Ru1": -0.43, "F2": -0.81, "P3": 2.34, "F4": -0.81, "F5": -0.79, "F6": -0.79, "P7": 2.18, "F8": -0.8, "F9": -0.81}, "work_function_eV": {"clean": 4.91, "with_it": 5.35}, "d_band_centre_of_the_bonded_atoms_when_clean_eV": -0.83, "largest_move_of_a_slab_atom_Å": 0.24, "wavenumbers_cm-1": "22 28 34 37 44 66 80 96 110 187 199 204 208 218 259 334 341 351 352 418 484 492 659 678 774 783 797 809 819 968", "structure_Å": "Ru1 0.00 0.00 1.85; F2 -2.64 1.44 3.33; P3 -1.06 1.36 3.22; F4 -0.77 2.91 3.21; F5 -0.76 1.12 4.76; F6 1.91 -0.50 3.36; P7 2.30 -1.70 2.33; F8 1.52 -2.83 3.13; F9 3.72 -1.98 3.01; H10 -1.65 -0.53 1.23; Al(s) 1.28 1.10 0.01; Al(s) -0.54 -1.56 -0.08; Ru(s) -1.39 1.06 0.08; Ru(s) 2.01 -1.41 0.20"}}, "doubts": ["Some of these results are doubtful; see the notes after them."], "notes_on_the_results": {"doubts": ["Ru(PF3)2* has a pose 0.21 eV lower in rev-vdW-DF2 that counts as broken, though its Ru–F distance is only 2.61 Å, so its energy depends on where a bond is taken to end.", "On a rigid slab the saddle has no imaginary mode, so its lowest one is left out of the rates."]}, "run_times": ["a search for a fragment's poses with the learned potential PET-MAD (74 atoms): 738 s on 16 vCPUs (AMD EPYC).", "a search for a step's saddles with the learned potential PET-MAD (74 atoms): 619 s on 16 vCPUs (AMD EPYC).", "rev-vdW-DF2 search for a saddle and its ends in our DFT code, with the learned potential PET-MAD choosing the steps, 2 runs (74 atoms): 648 to 1,422 s each on 16 vCPUs (AMD EPYC, Intel Xeon).", "rev-vdW-DF2 relaxation of a slab in our DFT code (64 atoms): 22 s on 16 vCPUs (AMD EPYC).", "rev-vdW-DF2 single point on a slab in our DFT code, with a search for lower electronic states, 3 runs (64 to 74 atoms): 15 to 615 s each on 16 vCPUs (AMD EPYC, Intel Xeon).", "r²SCAN+rVV10 single point on a slab in our DFT code, with a search for lower electronic states, 2 runs (64 to 74 atoms): 126 to 202 s each on 16 vCPUs (Intel Xeon).", "optB88-vdW single point on a slab in our DFT code, with a search for lower electronic states, 2 runs (64 to 74 atoms): 29 s each on 16 vCPUs (AMD EPYC).", "RPBE single point on a slab in our DFT code, with a search for lower electronic states, 2 runs (64 to 74 atoms): 24 to 79 s each on 16 vCPUs (AMD EPYC, Intel Xeon).", "searches for saddles and their ends with a learned potential, and not DFT (74 atoms): 25 s on one shared H100.", "rev-vdW-DF2 force constants of an adsorbate by finite differences in our DFT code, 2 runs (74 atoms): 423 to 651 s each on 16 vCPUs (AMD EPYC, Intel Xeon)."]}